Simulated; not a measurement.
{"formula": "Mn0.25In0.75Pd3", "space_group": "I4/mmm", "property": "random alloy", "of": {"alloy": "Mn1-xInxPd3", "x": 0.75}, "method": {"name": "r²SCAN on a special quasirandom cell of 64 atoms, at 0 K and without the entropy of mixing", "program": "The DFT code, and icet 4.0 for the arrangement", "known_error": "We have no test on such alloys, and in our tests on eight alloys of two metals, the mixing energy missed the measured or fitted one by 17 meV per atom on average, and by 48 in Cu–Au."}, "notes": ["In our tests on metals, r²SCAN made strong magnets' moments 14% too large on average, and gave moments to many that have no magnetic order, which can also shift a mixing energy.", "The cell holds only 4 Mn atoms, so it is a rough stand-in for a random alloy.", "The distances are means over each shared site's 12 nearest atoms."], "structure": {"cell": {"a": 4.024, "c": 15.527}, "sites": [[{"Mn": 0.25, "In": 0.75}, "4e", 0, 0, 0.1246], ["Pd", "4c", 0, 0.5, 0], ["Pd", "4d", 0, 0.5, 0.25], ["Pd", "4e", 0, 0, 0.374]], "relaxed_in": "r²SCAN", "starting_structure": "one between the relaxed MnPd3 and Pd3In, both begun in the structure of MnPd3, which is a measured one from the Crystallography Open Database"}, "values": {"mixing_energy_meV_per_atom": 6.6, "interaction_parameter_eV_per_shared_site": 0.142, "formation_energy_eV_per_atom": -0.461, "net_spin_moment_μB_per_atom": null, "mean_sizes_of_spin_moments_in_atomic_spheres_μB": {"Mn": 4.24}, "density_g_per_cm3": 11.07, "volume_Å3_per_atom": 15.71, "volume_above_vegards_law_percent": 0.1, "mean_nearest_neighbour_distances_Å": {"Mn–Pd": 2.79, "In–Pd": 2.82}}, "ground_state": {"method": "r²SCAN", "program": "dft", "energy_above_hull_meV_per_atom": 7}, "notes_on_the_results": {"notes": ["The mixing energy takes the end members on the cell's own k-points, and would be 6.7 meV per atom with them on their usual meshes. In our tests on small cells of metals, the k-points left errors of up to 4 meV per atom in the mixing energy.", "The cell's spins were started in the antiferromagnetic order that was found for MnPd3. No other start was tried, so a lower state may exist, and a real alloy's spins may be disordered. The mixing energy is taken from each end member's own lowest state, which for Pd3In has no moments.", "The cell's net moment of 0.16 μB per atom doesn't count as a value, since it depends on how this one arrangement shares the atoms between the two directions of spin.", "The structure is the supercell's average, in MnPd3's symmetry, and the atoms lie up to 0.05 Å from its sites. A learned potential took the relaxation's first steps, and DFT finished it.", "The formation energy is relative to tetragonal In, antiferromagnetic δ-Mn (lower in r²SCAN than its usual form) and fcc Pd (ferromagnetic in r²SCAN, unlike the real metal; the moments lower that metal by about 10 meV per Pd atom).", "Another structure of this formula, one from Alexandria in space group P4/mmm, lies 17 meV per atom above the crystal."]}, "run_times": {"this_property": ["r²SCAN single point, 8 runs (spin-polarised): from 7 s (8 atoms, 64 k-points) to 23 s (8 atoms, 800 k-points) on 4 vCPUs (AMD EPYC), summing to 2.2 min.", "r²SCAN single point, 5 runs (16 atoms, spin-polarised): from 11 s (200 k-points, light settings) to 22 s (288 k-points, light settings) on 16 vCPUs (AMD EPYC), summing to 82 s.", "r²SCAN relaxation, 2 runs (spin-polarised): 12 s (8 atoms, 400 k-points, 6 steps) and 19 s (16 atoms, 196 k-points, 5 steps) on 16 vCPUs (AMD EPYC).", "r²SCAN relaxation (16 atoms, 196 k-points, spin-polarised, 5 steps): 2.9 min on 16 vCPUs (AMD EPYC).", "r²SCAN single point, 2 runs (16 atoms, 392 k-points, spin-polarised): 99 s to 1.9 min each on 16 vCPUs (AMD EPYC).", "r²SCAN single point with band energies (16 atoms, 392 k-points, bands at 111 k-points, spin-polarised): 40 s on 16 vCPUs (AMD EPYC).", "The learned potential PET-MAD, first guess at the structure, which DFT may not use (8 atoms): 15 s on 4 vCPUs (AMD EPYC).", "r²SCAN single point, 5 runs (8 atoms): from 8 s (64 k-points, spin-polarised) to 17 s (800 k-points) on 4 vCPUs (Intel Xeon), summing to 62 s.", "r²SCAN single point, 3 runs: from 27 s (16 atoms, 432 k-points, spin-polarised) to 17 min (64 atoms, 108 k-points, spin-polarised) on 16 vCPUs, summing to 18 min.", "r²SCAN relaxation (8 atoms, 400 k-points, 5 steps): 19 s on 4 vCPUs (Intel Xeon).", "r²SCAN relaxation (64 atoms, 48 k-points, spin-polarised, 4 steps): 12 min on 16 vCPUs (Intel Xeon).", "r²SCAN single point with band energies (8 atoms, 400 k-points, bands at 172 k-points): 29 s on 4 vCPUs (Intel Xeon).", "The learned potential PET-OMat, relaxations of the shaken end members, with the choice of their supercell (64 atoms): 22 s on 4 vCPUs (AMD EPYC).", "icet and the learned potential PET-OMat, search for a special quasirandom structure, and its relaxation to start DFT from (64 atoms): 19 s on 4 vCPUs (AMD EPYC).", "Together these used 11 vCPU-hours.", "Its runs, timed or not, include those on its pure end members."]}}